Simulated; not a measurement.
{"formula": "RhSb3", "space_group": "Im-3", "property": "relaxed structure and ground state", "method": {"name": "revPBE+D3", "program": "dft", "in_general": "The crystal is relaxed with density functional theory in a plane-wave PAW code, using revPBE+D3, with spin. That is revPBE, a GGA functional, with the D3(BJ) correction for dispersion forces. DFT starts from a learned potential's guess (PET-MAD or PET-OMat) where that lies near the starting structure, and from the starting structure too where the guess goes far. A few collinear magnetic orders are tried wherever a moment survives, and the relaxation keeps the starting symmetry unless such an order lowers it. All this is at 0 K, for perfectly ordered crystals, without zero-point energy, spin–orbit coupling or a Hubbard U."}, "values": {"volume_Å3_per_atom": 24.45, "density_g_per_cm3": 7.95, "formation_energy_eV_per_atom": -0.365, "band_gap_eV": 0.0, "magnetic_order": "none"}, "structure": {"cell": {"a": 9.215}, "sites": [["Rh", "8c", 0.25, 0.25, 0.25], ["Sb", "24g", 0, 0.1542, 0.3402]], "relaxed_in": "revPBE+D3", "starting_structure": "a measured one from the Crystallography Open Database", "before_relaxation": {"space_group": "Im-3", "cell": {"a": 9.232}, "sites": [["Rh", "8c", 0.25, 0.25, 0.25], ["Sb", "24g", 0, 0.1517, 0.342]]}}, "measured": ["Measured at an unlisted temperature: a = 9.232 Å (Acta Chemica Scandinavica A 28, 99, 1974; COD 9015265). The relaxed volume is 0.6% smaller. In the measured cell, the relaxed fractional coordinates put every atom within 0.03 Å of its measured place."], "notes_on_the_results": {"notes": ["Relaxed RhSb₃: space group Im-3, 16 atoms in the primitive cell, 24.45 Å³ per atom, 7.95 g/cm³", "Neighbours: Rh has 6 Sb at 2.60 Å [octahedron, angles 85 to 95°]. Sb has 2 Rh at 2.60 Å and 2 Sb at 2.84 and 2.95 Å.", "Formation energy: −0.365 eV per atom, from fcc Rh (space group Fm-3m) and rhombohedral Sb (space group R-3m).", "Magnetism: no moments survive from a start with parallel spins.", "Band gap (revPBE+D3): none, or under 0.05 eV, as the valence and conduction bands touch or nearly do. The density of states at the Fermi level, averaged over about 0.1 eV, is under 0.02 per eV per atom."]}, "run_times": {"this_calculation": ["revPBE+D3 single point, 4 runs (16 atoms): from 8 s (5×5×5 k-mesh, light settings) to 28 s (256 k-points) on 4 vCPUs, summing to 65 s.", "revPBE+D3 relaxation (16 atoms, 5×5×5 k-mesh, 5 steps): 26 s on 16 vCPUs (AMD EPYC).", "revPBE+D3 single point with band energies, 2 runs (16 atoms, 5×5×5 k-mesh): 7 s (bands at 2 k-points) and 23 s (bands at 43 k-points) on 4 vCPUs (AMD EPYC).", "revPBE+D3 single point with band energies (16 atoms, 5×5×5 k-mesh, bands at 133 k-points): 27 s on 16 vCPUs (Intel Xeon).", "s-dftd3, D3 dispersion energies at several volumes (16 atoms): 1 s on 4 vCPUs (AMD EPYC).", "Together these used 21 vCPU-minutes."]}}